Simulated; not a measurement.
{"formula": "Ni2FeGa", "space_group": "Fm-3m", "property": "magnetic ground state among collinear orders", "method": {"name": "r²SCAN", "program": "dft", "known_error": "On metals of V to Ni other than oxides and halides in our tests, it told rightly whether a magnet has a net moment or is an antiferromagnet in 82 of 96, made strong magnets' net moments 14% too large on average, and gave moments to 13 of 22 that have no magnetic order."}, "notes": ["The moments are spins alone, and a site's is that within a sphere whose radius is about 0.4 of its atom's shortest bond.", "Moments that are too large can reverse the polarisation's sign, as they do in iron.", "r²SCAN puts the magnetic metals Cr, Fe and Co too low in energy beside many of their compounds, so one that has been made can seem unstable, most of all where that element is among its competing phases.", "In our tests r²SCAN made most magnetic metals' net moments too large, a few by over half. A weak moment can be several times too large, and even a large one may not be real."], "caution": "Some of these results are doubtful; see the notes after them.", "structure": {"cell": {"a": 5.708}, "sites": [["Ni", "8c", 0.25, 0.25, 0.25], ["Fe", "4a", 0, 0, 0], ["Ga", "4b", 0.5, 0.5, 0.5]], "relaxed_in": "r²SCAN", "starting_structure": "a calculated one from the Open Quantum Materials Database"}, "values": {"magnetic_order": "ferromagnetic", "kind_of_order_is_decided_in_this_method": true, "net_moment_μB_per_formula_unit": 3.75, "magnetisation_T": 0.94, "site_moments_μB": {"Ni": 0.39, "Fe": 3.09}, "spin_polarisation_at_fermi_level_percent": -61, "list_of_orders": [{"order": "parallel spins", "energy_meV_per_magnetic_atom": 0}, {"order": "spins opposed in 1/4 of the Fe–Fe pairs at 4.04 Å and half at 5.71 Å", "energy_meV_per_magnetic_atom": 40}, {"order": "spins opposed in half of the Fe–Fe pairs at 4.04 Å and all at 5.71 Å", "energy_meV_per_magnetic_atom": 64}, {"order": "spins opposed in 2/3 of the Fe–Fe pairs at 4.04 Å and 1/3 at 5.71 Å", "energy_meV_per_magnetic_atom": 110}]}, "measured": ["Measured on Ni2FeGa (orthorhombic martensite): saturation moment per atom 0.792 μB (5 K)."], "ground_state": {"method": "r²SCAN", "program": "dft", "energy_above_hull_meV_per_atom": 29}, "notes_on_the_results": {"notes": ["By their coarse meshes of k-points, the list's energies can be several meV off.", "The polarisation is averaged over about 0.1 eV, and is negative since it favours the minority spin.", "This is the lowest state found from seven collinear starts. The list's distances and energies, per Fe, are from rougher runs with fewer k-points, on the structure relaxed from parallel spins. With the two compared states relaxed and with the full k-points, the best other state of short period lies 49 meV per Fe higher. An order that turns over less often, as with two layers up and two down, lies closer to parallel spins, at +26 meV per Fe with the full k-points, but isn't counted as the best other state. The list leaves out further states, from +117 up."]}}